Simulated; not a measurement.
{"formula": "KPuTiO5", "space_group": "C2/c", "property": "magnetic ground state among collinear orders", "method": {"name": "r²SCAN", "program": "dft", "known_error": "On compounds of Ce, Yb and the actinides in our tests, it told rightly whether a magnet has a net moment or is an antiferromagnet in 29 of 41, and gave moments to 30 of 43 that have no magnetic order."}, "notes": ["The moments are spins alone, and a site's is that within a sphere whose radius is about 0.4 of its atom's shortest bond.", "A label such as O1 counts that element's sites, in the structure's order.", "The values with spin–orbit coupling rest on a further run, with no atom moved and the spins started along c. All the others leave it out. A small change in an actinide's spin doesn't show that the coupling matters little.", "A partly filled 5f shell has several states in r²SCAN, and a calculation can end in one that is up to 0.1 eV per atom above the lowest, with another gap and another ranking of the magnetic orders.", "The moments on plutonium are the spins alone, without the orbital moment, which opposes the spin and is usually as large or larger. The real moments on plutonium, and their order, may be quite different, or they may vanish.", "r²SCAN puts the filled 5f levels of plutonium too high and the empty ones too low, so the real gap may be much wider than r²SCAN's, as it was by 1.5 to 2 eV in our tests of three dioxides."], "caution": "Some of these results are doubtful; see the notes after them.", "values": {"magnetic_order": "ferromagnetic", "kind_of_order_is_decided_in_this_method": false, "net_moment_μB_per_formula_unit": 3.0, "magnetisation_T": 0.27, "site_moments_μB": {"Pu": 2.7, "O1": -0.08}, "with_spin_orbit": {"sizes_of_spin_moments_μB": {"Pu": 2.51}, "net_spin_moment_μB_per_formula_unit": 2.84}, "without_it_on_the_same_k_points": {"sizes_of_spin_moments_μB": {"Pu": 2.7}, "net_spin_moment_μB_per_formula_unit": 3.0}, "list_of_orders": [{"order": "spins opposed in none of the Pu–Pu pairs at 3.93 Å and half at 6.11 Å", "energy_meV_per_magnetic_atom": -0.4}, {"order": "spins opposed in none of the Pu–Pu pairs at 3.93 Å and all at 6.11 Å", "energy_meV_per_magnetic_atom": -0.4}, {"order": "parallel spins", "energy_meV_per_magnetic_atom": 0}, {"order": "spins opposed in half of the Pu–Pu pairs at 3.93 Å and all at 6.11 Å", "energy_meV_per_magnetic_atom": 10.1}, {"order": "spins opposed in all of the Pu–Pu pairs at 3.93 Å and all at 6.11 Å", "energy_meV_per_magnetic_atom": 16.3}]}, "structure": {"cell": {"a": 7.384, "b": 9.747, "c": 7.863, "beta": 114.86}, "sites": [["K", "4e", 0, 0.334, 0.25], ["Pu", "4a", 0, 0, 0], ["Ti", "4e", 0, 0.6877, 0.25], ["O", "4e", 0, 0.0674, 0.25], ["O", "8f", 0.0914, 0.2025, 0.6131], ["O", "8f", 0.1949, 0.4263, 0.9021]], "relaxed_in": "r²SCAN", "starting_structure": "a calculated one from the Alexandria database"}, "ground_state": {"method": "r²SCAN", "program": "dft", "energy_above_hull_meV_per_atom": 76}, "notes_on_the_results": {"notes": ["By their coarse meshes of k-points, the list's energies can be several meV off.", "The magnetic order is undecided, since the lowest states are too close to rank with confidence. One of them has opposed spins and no net moment, and the values are for another. The pairs that O bridges at over 140° are Pu–O–Pu at 3.93 Å (143°).", "No state is clearly lower than this one, of those found from ten collinear starts. The list's distances and energies, per Pu, are from rougher runs with fewer k-points, on the structure relaxed from parallel spins. With the full k-points, and relaxed only where that promised a gain, the best other state lies 0.2 meV per Pu lower. That is so slight that parallel spins are shown by convention. The gap depends on the order: in r²SCAN and on the same k-points, another state, with opposed spins and no net moment, has a gap that is 0.08 eV wider. The list leaves out further states, from +10.2 up."]}}